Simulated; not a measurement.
{"formula": "NbSe2", "space_group": "P-6m2", "property": "Bader charges", "method": {"name": "r²SCAN+rVV10, with Bader's analysis of the density", "program": "our DFT code", "known_error": "In our tests on over 100 crystals, our DFT code's and VASP's mean charges of an element differed by 0.01 e in the median, and by about 0.3 e at most, in perchlorates, where our DFT code's match a calculation with all the electrons."}, "notes": ["Sites are numbered by element in the order of the structure's list, and are given only where an element's atoms differ by 0.05 e or more.", "A Bader charge is not an oxidation state: in a salt it's usually smaller, and in an alloy it also counts how the atoms share the space.", "Our own script averages the atoms' charges, and gives any maximum of the density on a bond between two like atoms of a non-metal or metalloid to those atoms.", "Electrons between the atoms, as in an electride, count as an atom's unless the density has a maximum there.", "The remaining notes are on the crystal's structure and ground state.", "r²SCAN+rVV10 can give a metal moments that are too large, or that the real one lacks, and can choose the wrong order."], "caution": "The crystal's structure or ground state is in some doubt; see the notes after the results.", "structure": {"cell": {"a": 3.479, "c": 25.652}, "sites": [["Nb", "1a", 0, 0, 0], ["Nb", "1d", "1/3", "2/3", 0.5], ["Nb", "2i", "2/3", "1/3", 0.2521], ["Se", "2g", 0, 0, 0.1877], ["Se", "2g", 0, 0, 0.4351], ["Se", "2h", "1/3", "2/3", 0.3164], ["Se", "2i", "2/3", "1/3", 0.065]], "relaxed_in": "r²SCAN+rVV10", "starting_structure": "a calculated one from the Open Quantum Materials Database"}, "values": {"mean_charges_e": {"Nb": 1.56, "Se": -0.78}, "charges_of_unlike_sites_e": {"Nb1": 1.53, "Nb2": 1.52, "Nb3": 1.59}, "mean_basin_volumes_Å3": {"Nb": 13.7, "Se": 26.8}}, "ground_state": {"method": "r²SCAN+rVV10", "program": "our DFT code", "energy_above_hull_meV_per_atom": 25, "magnetic_order": "ferromagnetic", "kind_of_order_is_decided_in_this_method": false}, "notes_on_the_results": {"notes": ["The remaining notes are on the crystal's structure and ground state.", "The crystal's relaxation began in space group Amm2 with 12 atoms in the primitive cell, and ended within 0.03 Å of the higher symmetry of space group P-6m2.", "The crystal lies 25 meV per atom above another structure of this formula, a measured one (COD 1539310) in space group P6_3/mmc.", "The magnetic order is undecided, since the lowest states are too close to rank with confidence."]}, "run_times": {"this_property": ["Our DFT code, r²SCAN+rVV10 single point with Bader charges, 2 runs (12 atoms, 392 k-points, spin-polarised): 86 s to 5.1 min each on 16 vCPUs (AMD EPYC)."]}}